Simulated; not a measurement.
{"formula": "EuS", "space_group": "Fm-3m", "property": "the optical frequencies, with the atoms that move in each", "method": {"name": "lattice dynamics at Γ, starting from the crystal as relaxed in HSEsol", "program": "our DFT code", "run_in": "HSEsol", "as_run": ["Our DFT code calculated the vibrations at Γ by perturbation theory in HSEsol, for the relaxed crystal, in its magnetic order."], "in_general": "The harmonic frequencies at the zone centre of the primitive cell are calculated in the ground state's own method and magnetic order, for a metal or an insulator. They leave out the longitudinal shift, anharmonicity and the rest of the zone, so they can't show that a crystal is stable. Against 15 or more crystals' measurements, r²SCAN's and HSE06's highest frequency was typically 2 or 3% off, more if soft. Our DFT code gives the force constants, or VASP the forces on displaced atoms, from which our own scripts take them. The scripts impose the crystal's symmetry and the acoustic sum rule, and find the modes."}, "values": {"lowest_optical_vibration_at_Γ_in_cm⁻¹": 179, "highest_vibration_at_Γ_without_the_longitudinal_shift_in_cm⁻¹": 179}, "structure": {"cell": {"a": 5.892}, "sites": [["Eu", "4a", 0, 0, 0], ["S", "4b", 0.5, 0.5, 0.5]], "relaxed_in": "HSEsol", "starting_structure": "a measured one from the Crystallography Open Database"}, "notes_on_the_results": {"notes": ["Our DFT code calculated the vibrations at Γ by perturbation theory in HSEsol, for the relaxed crystal, in its magnetic order.", "Optical vibrations at Γ in cm⁻¹: 179 (×3). Its kinetic energy is 83% S and 17% Eu.", "Each element's frequency in cm⁻¹, if one of its atoms moved in every primitive cell, all in step, with the other atoms held, as a root mean square over sites and directions: Eu 75 and S 163. The root mean square of all the frequencies at Γ, with the three acoustic ones as zero, is 127 cm⁻¹."]}, "run_times": {"this_calculation": ["Our DFT code, HSEsol DFPT Γ-point phonons with their ground state (2 atoms, 9×9×9 k-mesh, spin-polarised): 2.8 min on 32 vCPUs (AMD EPYC)."]}}